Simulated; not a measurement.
{"formula": "Cs2CO3", "space_group": "P2_1/c", "property": "a calculation that gave no result", "of": "the cohesive energy", "method": {"name": "diffusion Monte Carlo on cohesion, starting from the crystal as relaxed in r²SCAN", "program": "Quantum ESPRESSO 7.5; QMCPACK 4.4.0", "in_general": "Fixed-node diffusion Monte Carlo on LDA's orbitals with ccECP pseudopotentials, extrapolated from two supercells and two time steps, without vibrations or spin–orbit coupling. In our tests this set-up missed twelve simple crystals' measurements without zero-point energy (Goldzak et al., 2022) by 0.05 eV per atom on average and 0.12 at most. r²SCAN's average was 0.06. This set-up missed some compounds of Ti or later groups' metals by up to 0.8. Quantum ESPRESSO gives the crystal's orbitals and size corrections, and QMCPACK its energy. The free atoms are QMCPACK's on PySCF's orbitals, or PySCF's alone for H, Li, Be, Na and Mg. Our own scripts extrapolate the energies."}, "notes": ["Its times may leave out other runs that it had begun."], "structure": {"cell": {"a": 6.105, "b": 10.106, "c": 8.301, "beta": 97.15}, "sites": [["Cs", "4e", 0.2453, 0.1976, 0.4857], ["Cs", "4e", 0.2528, 0.5886, 0.3324], ["C", "4e", 0.2675, 0.5708, 0.7389], ["O", "4e", 0.1331, 0.606, 0.8395], ["O", "4e", 0.2458, 0.044, 0.1688], ["O", "4e", 0.4252, 0.6487, 0.7073]], "relaxed_in": "r²SCAN", "starting_structure": "a calculated one from the Materials Project"}, "notes_on_the_results": {"notes": ["The calculation failed on Cs₂CO₃ in P2_1/c. In one of its supercells the walk, or the fit of its trial wavefunction, was unstable."]}, "run_times": {"this_calculation": ["Quantum ESPRESSO, LDA ground states without and with the KZK finite-size correction (24 atoms, 32 k-points, 420 Ry cutoff): 24 min on 32 vCPUs (AMD EPYC)."]}}